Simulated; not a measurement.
{"property": "core-level binding energies and their shifts (XPS)", "surface": "zinc-blende ZnS(110), with one H₂S for each top Zn, a third of them split into SH and H", "species": "What this step leaves on the surface.", "step": "First ligand exchange, on zinc-blende ZnS(110), with one H₂S for each top Zn, a third of them split into SH and H: ZnEt₂ binds at S–H and loses Et as C₂H₆", "equation": "S–H* + ZnEt₂ → S–ZnEt* + C₂H₆", "notation": "A star marks what is bound to the surface. Et is ethyl.", "molecules": ["ZnEt₂, diethylzinc (DEZ)", "C₂H₆, ethane"], "structure_from": "r²SCAN+rVV10 in our DFT code relaxed it, after a search with a learned potential. In that functional the step's energy is -2.61 eV, where a negative one is downhill. That doesn't show that the step occurs, and the product may have lower forms.", "series": ["Core levels after a step on several surfaces: ZnEt₂ binds at X–H and loses Et as C₂H₆, changing the surface"], "slab": "The slab was cut from the bulk crystal, with 5 atomic layers and a bare, relaxed back. The lowest 2 are held. The top's arrangement is the lowest in DFT of several that annealing with the learned potential PET-MAD-S proposed. Here its cell has 31 Zn, 36 S, 16 H and 2 C in all, on 1.22 nm², which makes 0.82 of the added species per nm². Its whole H₂S molecules would probably leave at the temperatures of deposition. The clean face is metastable, as a rearranged form of a slab of 78 atoms lies about 0.1 eV lower in r²SCAN+rVV10.", "definition": "A binding energy is the energy that takes one electron out of that atom's core shell, with the other electrons relaxed and the nuclei held, as in the main line of an X-ray photoelectron spectrum (XPS). It counts from the clean face's vacuum level, with the substrate's own lines held where they are on the clean face, as spectra are aligned in practice. A measured spectrum counts from the sample's Fermi level, and so lies several eV lower, so it's the distances between the lines here, the substrate's included, that compare with one. A shift is this line less the other, so that a positive one is a higher binding energy. Its initial-state part is the change in the depth of the shell's Kohn–Sham level without a hole, and its final-state part is the rest, which is negative where the hole is better screened. Satellites, multiplets and vibrations are left out.", "method": "Plane-wave PAW DFT in VASP 6.6.1, in r²SCAN, HSE06 and PBEsol, all on that one structure, with a cutoff of 450 eV, real-space projectors, Gaussian smearing of 0.05 eV, a shifted 2×2 mesh, and the Coulomb kernel cut off across the vacuum. The PAW files are Zn, S_GW, H and C. Each energy is the difference of two self-consistent total energies, with and without the hole (ΔSCF). The hole is spherical and has no spin, and the rest of the core is frozen. The runs have no spin. The electron leaves the slab. Our own classical correction turns the thin slab, with a hole in every cell, into a thick solid with one hole. It treats the hole as a charge in a layered dielectric (after Komsa and Pasquarello, Phys. Rev. Lett. 110, 095505, 2013), whose permittivity is the slab's own answer to a field in r²SCAN. With a hole the bands' fillings are held, with few or no empty bands, so VASP's warnings of too few bands and of their order are expected. The energy is minimised until a step gains under 3 meV, or for at most 16 steps (twice, if those still gain over 30), in PBEsol from the ground state's orbitals, and then in each other functional from the last one's. That aims at the state which grows out of the ground state, though where the hole pulls an empty level down, electrons can drift into it. HSE06 took one point of that mesh, plus r²SCAN's change from there to the whole mesh. Charges are Bader's, from critic2, and count the hole's own. They're only a rough guide to a shift, since a hole makes its atom's basin swell, and the border between two atoms of one element moves easily. So a species' gain of Bader electrons overstates what the hole draws from the slab, most of all where its atom is bonded to the surface. A bond here is a distance within about 0.4 Å of the sum of two covalent radii.", "scale": "The calculation gives only differences, so each functional is made to match one measured line of each element, which no shift depends on: Zn 2p3/2 at 1021.8 eV from the Fermi level in zinc (as given by the X-Ray Data Booklet), with HSE06 made to match r²SCAN on ZnMe2 gas instead; C 1s at 290.84 eV in CH4 gas (as given by Wang and Chong, 2025); S 2p3/2 at 170.2 eV in H2S gas (as given by Jolly, 1980). ", "known_errors": "Our lab check was on bare and ended faces of Si, Ge, diamond and SiC, small organic molecules on Si and Ge, and bare III–V faces. r²SCAN missed 31 measured shifts between two lines of one element in one sample by 0.12 eV on average, or 25% of their mean size (HSE06 by 0.12 eV and PBEsol by 0.14 eV), and by 0.6 at most, and had the right sign in 24 of the 25 of 0.2 eV or more. It missed 6 distances between lines of unlike elements by 0.17 eV on average, or 0.06% (HSE06 by 0.16 eV and PBEsol by 0.24 eV), and by 0.3 at most. In a change of those from one species or surface to another it missed by 0.23 eV, or 25% of the changes' mean size. That met our own marks. It had no case like this one, with such a species on this sort of substrate, so these values' errors may be larger. The scale of Zn is set in a metallic crystal, and carries over to other materials less well. On such scales r²SCAN's binding energies of gases were off from measurements by -0.1 to +0.1 eV for Sn, -1.2 to -0.3 eV for Ti, -1.1 to -0.3 eV for Cr, +0.3 to +0.4 eV for Fe and +0.2 to +0.9 eV for Co (at most 0.3%), and no other element was tested. A distance between such a line and another element's has that error too, and shifts between like compounds should be surer. On the molecules by which we chose the PAW files, r²SCAN's shifts differed on average from those of all-electron PySCF, whose whole core relaxes, by 0.14 eV for Zn (6%; 3 molecules; 0.29 eV in the final-state part alone), 0.05 eV for C (1%; 10 molecules; 0.03 eV in the final-state part alone) and 0.29 eV for S (6%; 6 molecules; 0.05 eV in the final-state part alone). In tests on a few insulators and semiconductors, a line moved by 0.03 eV on average and 0.16 at most with the holes twice as far apart, at the same coverage (21 holes, in PBEsol); by 0.03 eV on average and 0.10 at most with a thicker slab (9 holes, in PBEsol); by 0.01 eV on average and 0.08 at most with a finer k-mesh (15 holes, in PBEsol); by 0.03 eV on average and 0.13 at most with a cutoff of 600 eV and exact projectors (9 holes, in r²SCAN). Between our thin slabs of one compound, the distance of the substrate's own lines from each other varies by up to about 0.4 eV (0.7 in SrTiO₃). No shift of a surface species from a free molecule was checked against measurements, and such a one also has the error of the face's vacuum level. The lines are for this coverage, and include the field of the species in the other cells. In three PBEsol tests outside metals, a quarter of the coverage moved a line by 0.14 to 0.37 eV, or 14 to 27% of the species' change to the vacuum level. A line also depends on its structure: bonds 0.02 Å shorter moved one molecule's Hf 4f by 0.22 eV.", "substrate": {"about": "Its own lines are of a hole on one atom near the clean slab's middle, which is only 6 Å under its outermost atoms, moved by their initial-state shifts to the mean of that element's atoms there.", "binding_energy_eV": {"Zn 2p3/2": {"r²SCAN": 1026.57, "HSE06": 1026.63, "PBEsol": 1026.46}, "S 2p3/2": {"r²SCAN": 166.37, "HSE06": 166.36, "PBEsol": 166.47}}, "electronic_permittivity_in_the_slab's_middle_in_r²SCAN": 5.4, "change_of_the_vacuum_level_from_the_clean_face's_in_r²SCAN_eV": 0.38}, "lines": [{"line": "Zn 2p3/2", "atom": "Zn1", "which_is": "Zn in C2H5Zn, bonded to C, and to 3 S of the surface", "atoms_like_it_with_itself": 1, "bond_lengths_ang": {"C": [1.97], "surface S": [2.39, 2.41, 2.48]}, "height_over_the_clean_face's_outermost_heavy_atom_ang": 0.1, "binding_energy_eV": {"r²SCAN": 1025.91, "HSE06": 1025.92, "PBEsol": 1025.86}, "shifts": [{"from": "the substrate's own line", "eV": {"r²SCAN": -0.67, "HSE06": -0.71, "PBEsol": -0.6}, "initial-state_part_in_r²SCAN_eV": -0.96, "final-state_part_in_r²SCAN_eV": 0.29}, {"from": "free ZnEt2's Zn bonded to 2 C", "eV": {"r²SCAN": -2.51, "HSE06": -2.49, "PBEsol": -2.5}, "initial-state_part_in_r²SCAN_eV": -0.78, "final-state_part_in_r²SCAN_eV": -1.73}], "in_r²SCAN": {"bader_charge_without_and_with_the_hole_e": [0.86, 1.37], "species'_gain_of_bader_electrons_with_the_hole": 0.34, "correction_for_the_hole's_images_already_included_eV": 2.74}}, {"line": "C 1s", "atom": "C2", "which_is": "C in C2H5Zn, bonded to 2 H, C and Zn", "atoms_like_it_with_itself": 1, "bond_lengths_ang": {"H": [1.09, 1.1], "C": [1.53], "Zn": [1.97]}, "height_over_the_clean_face's_outermost_heavy_atom_ang": 1.8, "binding_energy_eV": {"r²SCAN": 287.46, "HSE06": 287.44, "PBEsol": 287.64}, "shifts": [{"from": "free ZnEt2's C bonded to 2 H, C and Zn", "eV": {"r²SCAN": -1.99, "HSE06": -2.03, "PBEsol": -1.97}, "initial-state_part_in_r²SCAN_eV": -0.59, "final-state_part_in_r²SCAN_eV": -1.4}], "in_r²SCAN": {"bader_charge_without_and_with_the_hole_e": [-0.26, -1.14], "species'_gain_of_bader_electrons_with_the_hole": 0.24, "correction_for_the_hole's_images_already_included_eV": 2.99}}, {"line": "C 1s", "atom": "C3", "which_is": "C in C2H5Zn, bonded to 3 H and C", "atoms_like_it_with_itself": 1, "bond_lengths_ang": {"H": [1.09, 1.09, 1.1], "C": [1.53]}, "height_over_the_clean_face's_outermost_heavy_atom_ang": 3.0, "binding_energy_eV": {"r²SCAN": 288.78, "HSE06": 288.76, "PBEsol": 288.82}, "shifts": [{"from": "free ZnEt2's C bonded to 3 H and C", "eV": {"r²SCAN": -1.59, "HSE06": -1.61, "PBEsol": -1.58}, "initial-state_part_in_r²SCAN_eV": -0.46, "final-state_part_in_r²SCAN_eV": -1.13}], "in_r²SCAN": {"bader_charge_without_and_with_the_hole_e": [0.0, -1.05], "species'_gain_of_bader_electrons_with_the_hole": 0.16, "correction_for_the_hole's_images_already_included_eV": 3.23}}, {"line": "S 2p3/2", "atom": "S4", "which_is": "surface S bonded to H and Zn, and to Zn of the species", "atoms_like_it_with_itself": 2, "bond_lengths_ang": {"H": [1.34], "Zn": [2.3], "species Zn": [2.41]}, "height_over_the_clean_face's_outermost_heavy_atom_ang": -0.1, "binding_energy_eV": {"r²SCAN": 167.02, "HSE06": 167.0, "PBEsol": 167.04}, "shifts": [{"from": "the substrate's own line", "eV": {"r²SCAN": 0.65, "HSE06": 0.64, "PBEsol": 0.57}, "initial-state_part_in_r²SCAN_eV": -0.14, "final-state_part_in_r²SCAN_eV": 0.79}], "in_r²SCAN": {"bader_charge_without_and_with_the_hole_e": [-0.38, -0.27], "range_of_the_like_atoms'_initial-state_shifts_from_this_one_eV": [0.0, 0.24], "correction_for_the_hole's_images_already_included_eV": 2.69}}, {"line": "S 2p3/2", "atom": "S5", "which_is": "surface S bonded to 3 Zn, and to Zn of the species", "atoms_like_it_with_itself": 1, "bond_lengths_ang": {"Zn": [2.3, 2.31, 2.31], "species Zn": [2.39]}, "height_over_the_clean_face's_outermost_heavy_atom_ang": -2.0, "binding_energy_eV": {"r²SCAN": 166.35, "HSE06": 166.34, "PBEsol": 166.47}, "shifts": [{"from": "the substrate's own line", "eV": {"r²SCAN": -0.02, "HSE06": -0.02, "PBEsol": 0.0}, "initial-state_part_in_r²SCAN_eV": -0.15, "final-state_part_in_r²SCAN_eV": 0.13}], "in_r²SCAN": {"bader_charge_without_and_with_the_hole_e": [-0.95, -0.62], "correction_for_the_hole's_images_already_included_eV": 2.54}}], "agreement_of_the_functionals": {"shifts_whose_sign_they_agree_on": 5, "shifts_whose_sign_they_disagree_on": 0, "other_shifts_within_0.1_eV_of_zero_in_one_or_more": 1, "their_mean_span": "0.05 eV, or 4% of the shifts' mean size"}, "clean_face's_top_atoms'_binding_energies_in_r²SCAN_eV": ["S bonded to 2 H and Zn, 0.1 Å deep: 168.48", "Zn bonded to 4 S, 2.0 Å deep: 1026.65", "S bonded to H and Zn, 0.0 Å deep: 166.49", "S bonded to H and 3 Zn, 2.2 Å deep: 167.68", "S bonded to 3 Zn, 1.9 Å deep: 166.10", "S bonded to 4 Zn, 3.8 Å deep: 166.49", "Zn bonded to 4 S, 3.9 Å deep: 1026.50"], "structure": {"about": "In Å, with z along the outward normal. The atoms with lines are numbered, and the rest of the species and the slab's nearest atoms follow.", "cell_ang": [[11.391, 0.0, 0.0], [0.0, 10.739, 0.0], [0.0, 0.0, 24.0]], "atoms": ["Zn1 0.00 0.00 0.00", "C2 0.08 0.97 1.71", "C3 0.22 0.01 2.90", "S4 -1.89 -1.49 -0.20", "S5 0.02 1.12 -2.11", "H 0.26 0.53 3.86", "H -0.62 -0.69 2.95", "H 1.13 -0.59 2.83", "H 0.92 1.68 1.70", "H -0.83 1.57 1.83", "H -1.47 -2.44 0.66", "Zn 1.75 2.65 -2.05", "Zn -1.98 -2.82 -2.08", "Zn 0.04 -0.16 -4.03", "Zn -1.92 2.36 -2.16", "S 2.07 -1.32 -0.34", "H 2.03 -2.18 0.69", "S 1.79 3.86 -0.13", "S -1.93 3.65 -0.09", "H -0.59 3.97 -0.11", "H -4.93 -0.57 -0.65"]}, "run_times": ["the ground state of a slab in VASP, in PBEsol and then r²SCAN, with its answer to a field (85 atoms): 934 s on 16 vCPUs (AMD EPYC).", "the ground state of a slab in VASP, in PBEsol and then r²SCAN and then HSE06 (85 atoms): 1,410 s on 16 vCPUs (AMD EPYC).", "a core hole of a slab in VASP, in PBEsol and then r²SCAN, 5 runs (85 atoms): 353 to 484 s each on 16 vCPUs (AMD EPYC, Intel Xeon).", "a core hole of a slab in VASP, in PBEsol and then r²SCAN and then HSE06, 5 runs (85 atoms): 663 to 1,135 s each on 16 vCPUs (AMD EPYC, Intel Xeon)."]}